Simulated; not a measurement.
{"formula": "Cd4OS3", "space_group": "Pmn2_1", "property": "point defect", "of": {"defect": "Cd on S's site", "site": ["S", "2a", 0, 0.1543, 0.6091]}, "method": {"name": "DD-RSH-CAM supercell at one k-point, with the atoms held where r²SCAN left them after a search in PBEsol, and corrected for its size", "program": "VASP 6.6.1, with our DFT code for the band gap and the permittivities, and pydefect 0.10.1 for the correction"}, "notes": ["VASP then ran DD-RSH-CAM on four of the defect's structures and on the perfect cell, with the atoms held. Those are the states that were stable in r²SCAN or might become so, and the hybrid hasn't tested any other charge. The valence-band top is the perfect cell's highest level, moved by r²SCAN's step from its k-point to the true top, and the gap of 2.3 eV is DD-RSH-CAM's by our DFT code. DD-RSH-CAM's share of exact exchange falls from 100% at short range to 18% at long range, which is the inverse of the crystal's electronic permittivity, and is half way between at 0.4 Å.", "Only the nearest neighbours are listed, so longer bonds may be left out.", "In our tests on nine oxides of Zn, Cd or main-group metals, DD-RSH-CAM's gap was always wider than the measured one, by 0.7 eV on average. So this gap may be too wide, and levels may lie nearer one edge or both than is given.", "The remaining notes are on the crystal's structure and ground state.", "The gap of an oxide of Zn, Cd, In or tetravalent Sn in r²SCAN is often half the real one."], "caution": "Some of these results are doubtful; see the notes after them.", "structure": {"cell": {"a": 8.03, "b": 6.96, "c": 6.507}, "sites": [["Cd", "2a", 0, 0.1262, 0], ["Cd", "2a", 0, 0.8214, 0.4485], ["Cd", "4b", 0.2285, 0.6793, 0.0023], ["O", "2a", 0, 0.8263, 0.1096], ["S", "2a", 0, 0.1543, 0.6091], ["S", "4b", 0.2465, 0.3294, 0.1117]], "relaxed_in": "r²SCAN", "starting_structure": "a calculated one from the Alexandria database"}, "values": {"host_band_gap_eV": 2.34, "stable_charges": [2, 1, 0], "further_charges_may_be_stable": true, "transition_levels": [{"charges": "+2/+1", "above_valence_band_eV": null, "below_conduction_band_eV": null}, {"charges": "+1/0", "above_valence_band_eV": null, "below_conduction_band_eV": null}]}, "ground_state": {"method": "r²SCAN", "program": "our DFT code", "energy_above_hull_meV_per_atom": 37, "magnetic_order": "none"}, "notes_on_the_results": {"notes": ["Charges from +2 to −4 were calculated, in a supercell of 48 atoms whose images lie 9.5 Å apart. There, at one mean-value k-point, away from Γ, VASP relaxed 23 defect structures with PBEsol, and then, with r²SCAN, the best at each charge that the defect held. A relaxation stops, often at its first step in the second functional, once it is predicted to gain under 4 meV more in the first or 8 meV in the second, and that gain is counted. One that runs out of steps may have up to 50 meV left. The size correction (after Kumagai and Oba) uses a static permittivity of 9.5 to 10.3 by axis. Of two sites it is on the one that is lowest at a charge of −4, by 0.03 eV in PBEsol. Its other charges were started only there, and on another site its levels may differ.", "A carrier that is widely spread in r²SCAN isn't shown to be localised in the hybrid. In so small a cell its exchange with itself and the size correction then make its level too deep, so that isn't settled.", "As the Fermi level rises through the gap, the defect's charge seems to go from +2 to +1, then 0. (+2/+1) isn't settled, and came out 2.20 eV above the valence-band top and 0.14 eV below the conduction-band bottom. (+1/0) isn't settled: at a charge of 0, a further electron may well be held like the one before it, but this method can't show by how much. It isn't known whether the defect can turn negative.", "Counting from the valence-band top, the study from r²SCAN's energies, in HSE06's gap of 1.8 eV, has (+2/+1) not settled; (+1/0) not settled. Not all of that study's levels are settled.", "At a charge of +1, with one unpaired electron and 67% of the atoms' spin on three Cd and two O, it has 4 Cd at 2.78 to 3.12 Å, where S had 4 Cd at 2.56 Å, and one Cd atom has moved 0.7 Å away from the defect's site. At a charge of +2, it has 4 Cd at 3.06 to 3.12 Å, where S had 4 Cd at 2.56 Å.", "At a charge of +1 the structure wasn't relaxed in the hybrid, and may spread the electron too far in so polar a crystal, so its level may be deeper.", "These further numbers aren't settled. By DD-RSH-CAM's own states, at +2, +1, 0 and −1, (+1/0) lies 0.13 eV inside the conduction band.", "The study in r²SCAN has these doubts, which the hybrid hasn't tested. A separate search, for the crystal's doping limits, found this defect lower, with a formation energy at the valence-band top of −2.57 eV at a charge of +4, though perhaps on another site. So a stable charge or a level may be missing or wrong here."], "on_the_method": {"known_error": "This sort of defect wasn't checked systematically, but donors' levels deeper than 0.1 eV were 0.4 eV from measured ones on average, and anion vacancies' 0.2 eV."}}, "run_times": {"this_property": ["Our DFT code, r²SCAN DFPT permittivity and Born charges with their ground state (16 atoms, 72 k-points, 336-point k-mesh for the density and further k-points of its own for the field's response): 5.5 min on 16 vCPUs (AMD EPYC).", "Our DFT code, RPA@r²SCAN dielectric matrix at one q-point with its ground state (16 atoms, 2 k-points, 1,517 empty bands, 150 eV screening cutoff): 46 s on 16 vCPUs (AMD EPYC).", "Our DFT code, DD-RSH-CAM single point (16 atoms, 54 k-points): 4.8 min on 16 vCPUs (AMD EPYC).", "Our DFT code, r²SCAN single point (16 atoms, 36 k-points): 18 s on 4 vCPUs (AMD EPYC).", "Our DFT code, HSE06 single point (16 atoms, 54 k-points): 3.5 min on 16 vCPUs (AMD EPYC).", "Our DFT code, r²SCAN single point with band energies (16 atoms, 54 k-points, bands at 4 k-points): 21 s on 4 vCPUs (AMD EPYC).", "Our DFT code, r²SCAN DFPT Γ-point phonons, permittivity and Born charges with their ground state (16 atoms, 72 k-points, 336-point k-mesh for the density and further k-points of its own for the field's response): 6.7 min on 16 vCPUs (AMD EPYC).", "pydefect, finite-size charge corrections, 32 runs: 1 to 4 s each on 4 vCPUs, summing to 77 s.", "Its runs, timed or not, include those on the perfect crystal, and the semilocal search for the defect's structures."]}}